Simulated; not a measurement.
{"formula": "Nb4W3Cr", "space_group": "P4/mmm", "property": "Bader charges", "method": {"name": "r²SCAN, with Bader's analysis of the density", "program": "our DFT code", "known_error": "In our tests on over 100 crystals, our DFT code's and VASP's mean charges of an element differed by 0.01 e in the median, and by about 0.3 e at most, in perchlorates, where our DFT code's match a calculation with all the electrons."}, "notes": ["Sites are numbered by element in the order of the structure's list, and are given only where an element's atoms differ by 0.05 e or more.", "A Bader charge is not an oxidation state: in a salt it's usually smaller, and in an alloy it also counts how the atoms share the space.", "Our own script averages the atoms' charges, and gives any maximum of the density on a bond between two like atoms of a non-metal or metalloid to those atoms.", "Electrons between the atoms, as in an electride, count as an atom's unless the density has a maximum there.", "The values leave out spin–orbit coupling.", "The remaining notes are on the crystal's structure and ground state.", "r²SCAN puts the magnetic metals Cr, Fe and Co too low in energy beside many of their compounds, so one that has been made can seem unstable, most of all where that element is among its competing phases.", "r²SCAN can give a metal moments that are too large, or that the real one lacks, and can choose the wrong order."], "caution": "The crystal's structure or ground state is in some doubt; see the notes after the results.", "structure": {"cell": {"a": 3.201, "c": 12.79}, "sites": [["Nb", "2g", 0, 0, 0.1272], ["Nb", "2g", 0, 0, 0.3805], ["W", "1c", 0.5, 0.5, 0], ["W", "2h", 0.5, 0.5, 0.2539], ["Cr", "1d", 0.5, 0.5, 0.5]], "relaxed_in": "r²SCAN", "starting_structure": "a calculated one from the Alexandria database"}, "values": {"mean_charges_e": {"Nb": 0.6, "W": -0.72, "Cr": -0.27}, "charges_of_unlike_sites_e": {"Nb1": 0.68, "Nb2": 0.53, "W1": -0.68, "W2": -0.74}, "mean_basin_volumes_Å3": {"Nb": 14.7, "W": 19.2, "Cr": 14.4}}, "ground_state": {"method": "r²SCAN", "program": "our DFT code", "energy_above_hull_meV_per_atom": 79, "magnetic_order": "antiferromagnetic", "kind_of_order_is_decided_in_this_method": false}, "notes_on_the_results": {"notes": ["The remaining notes are on the crystal's structure and ground state.", "The magnetic order is undecided, since the lowest states are too close to rank with confidence."]}, "run_times": {"this_property": ["Our DFT code, r²SCAN single point with Bader charges (16 atoms, 338 k-points, spin-polarised): 79 s on 16 vCPUs (Intel Xeon)."]}}